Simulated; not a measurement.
{"formula": "(NH4)2Mo4O13", "space_group": "P-1", "property": "band gap under pressure", "method": {"name": "r²SCAN+rVV10, from cells of slightly less and more volume with the shape and atoms relaxed, at 0 K", "program": "dft", "known_error": "In our tests of r²SCAN on nine mostly stiff crystals without moments, the gap's dE/d ln V was on average 1.0 eV from the measured one and its dE/dP 7 meV per GPa, though a soft crystal's error per GPa can be many times that."}, "notes": ["Its molecules, chains or layers are only weakly bound to one another, so the modulus, and any slope per GPa, is rough.", "The remaining notes are on the crystal's structure and ground state.", "In a wide-gap oxide of Ti, V, Nb, Ta, Mo or W, the gap in r²SCAN+rVV10 is typically 0 to 15% below the measured edge of absorption, by our tests."], "caution": "Some of these results are doubtful; see the notes after them.", "structure": {"cell": {"a": 8.222, "b": 8.239, "c": 10.104, "alpha": 104.18, "beta": 105.66, "gamma": 109.33}, "sites": [["N", "2i", 0.1268, 0.0743, 0.3178], ["N", "2i", 0.1825, 0.6439, 0.4206], ["H", "2i", 0.0522, 0.1392, 0.2723], ["H", "2i", 0.1125, 0.0756, 0.4152], ["H", "2i", 0.0797, 0.9409, 0.2475], ["H", "2i", 0.0861, 0.6116, 0.3182], ["H", "2i", 0.1485, 0.5327, 0.4531], ["H", "2i", 0.1824, 0.7557, 0.4934], ["H", "2i", 0.265, 0.146, 0.3361], ["H", "2i", 0.3125, 0.675, 0.4155], ["Mo", "2i", 0.2716, 0.4587, 0.9633], ["Mo", "2i", 0.2732, 0.854, 0.9504], ["Mo", "2i", 0.4188, 0.5071, 0.7047], ["Mo", "2i", 0.4404, 0.1181, 0.7236], ["O", "2i", 0.044, 0.3356, 0.8422], ["O", "2i", 0.0761, 0.7301, 0.7912], ["O", "2i", 0.1922, 0.3853, 0.5758], ["O", "2i", 0.2084, 0.9875, 0.6093], ["O", "2i", 0.2126, 0.9961, 0.0578], ["O", "2i", 0.2795, 0.6962, 0.07], ["O", "2i", 0.2928, 0.3801, 0.1088], ["O", "2i", 0.3738, 0.6422, 0.8589], ["O", "2i", 0.3978, 0.3494, 0.8662], ["O", "2i", 0.4294, 0.0192, 0.8825], ["O", "2i", 0.4434, 0.9891, 0.3497], ["O", "2i", 0.4774, 0.3382, 0.3651], ["O", "2i", 0.4968, 0.6854, 0.3462]], "relaxed_in": "r²SCAN+rVV10", "starting_structure": "a measured one from the Crystallography Open Database"}, "values": {"gap_slope_with_pressure_meV_per_GPa": -8.5, "gap_slope_with_log_volume_eV": 0.29, "least_direct_gap_slope_with_log_volume_eV": 0.25, "hydrostatic_bulk_modulus_GPa": 33.6}, "ground_state": {"method": "r²SCAN+rVV10", "program": "dft", "energy_above_hull_meV_per_atom": 0, "band_gap_eV": 3.52, "magnetic_order": "none"}, "notes_on_the_results": {"notes": ["With 2% less and more volume (steps of 0.02 in ln V), and the shape and atoms relaxed, the pressure changes by +0.74 and −0.60 GPa, which is a bulk modulus of 33.6 GPa. Each 1% of volume changes a by 0.47%, b by 0.17% and c by 0.29%, and the angles too.", "The r²SCAN+rVV10 gap changes by −5 meV when squeezed and by +6 meV when stretched, so dE/d ln V is 0.29 eV and dE/dP is −8.5 meV per GPa.", "The least direct gap changes by −5 meV when squeezed and by +5 meV when stretched, so its dE/d ln V is 0.25 eV and its dE/dP is −7.4 meV per GPa.", "A slope of under 1 eV in the volume is within the method's error, so even its sign is unsure."]}, "run_times": {"this_property": ["r²SCAN+rVV10 relaxation in a fixed cell, 9 runs (54 atoms, 80 k-points): from 27 s (1 step) to 7.8 min (9 steps) on 16 vCPUs, summing to 27 min.", "r²SCAN+rVV10 single point with band energies, 3 runs (54 atoms, 18 k-points, bands at 67 k-points): 22 to 45 s each on 16 vCPUs, summing to 1.8 min.", "Together these used 7.6 vCPU-hours."]}}